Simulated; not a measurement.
{"formula": "Na14Mn2O9", "space_group": "P-3", "property": "band gap", "method": {"name": "HSE06, without phonons or spin–orbit coupling", "program": "dft", "known_error": "In our tests on eight chalcogenides of divalent manganese, HSE06 missed the measured gap by 0.3 eV on average, and was about 1 eV too narrow in the one oxide."}, "notes": ["Coordinates of k are in the reciprocal axes of the conventional cell.", "The remaining notes are on the crystal's structure and ground state.", "r²SCAN+U can choose the wrong magnetic order, or give one to a crystal that really has none."], "values": {"band_gap_eV": 1.97, "gap_type": "direct", "valence_top_at": "Γ", "conduction_bottom_at": "Γ", "least_direct_gap_eV": 1.97, "sizes_of_the_largest_moments_within_atomic_spheres_μB": {"Mn": 4.03}}, "structure": {"cell": {"a": 6.625, "c": 9.287}, "sites": [["Na", "2c", 0, 0, 0.2522], ["Na", "6g", 0.0398, 0.36, 0.0912], ["Na", "6g", 0.0663, 0.6901, 0.4088], ["Mn", "2d", "1/3", "2/3", 0.7379], ["O", "1a", 0, 0, 0], ["O", "2d", "1/3", "2/3", 0.9615], ["O", "6g", 0.0525, 0.6953, 0.6625]], "relaxed_in": "r²SCAN+U (U = 1.7 eV on Mn)", "starting_structure": "a measured one from the Crystallography Open Database"}, "ground_state": {"method": "r²SCAN+U", "program": "dft", "energy_above_hull_meV_per_atom": 0, "band_gap_eV": 1.15, "magnetic_order": "ferromagnetic"}, "notes_on_the_results": {"notes": ["Both edges belong to the majority spin.", "The valence bands are as high at a point near k = (0.15, 0.05, 0), to within 0.01 eV."]}, "run_times": {"this_property": ["HSE06 single point with band energies (25 atoms, 24 k-points, bands at 1 k-point, spin-polarised): 69 s on 16 vCPUs (AMD EPYC)."]}}